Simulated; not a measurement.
{"material": "amorphous Y₀.₈Ti₀.₂O₁.₁₆N₀.₂₉ on GaN", "family": "amorphous insulators on GaN and silicon carbide", "design": {"channel": "GaN", "host": "Y", "guest": "Ti", "share": 0.2, "nitrogen": 0.2}, "what": "one periodic stack of amorphous Y₀.₈Ti₀.₂O₁.₁₆N₀.₂₉ and GaN(0001), with two interfaces", "formula": "Ga120Ti9Y35H18N135O57", "method": "Quenched from the melt with the learned potential PET-MAD, and partly relaxed in r²SCAN with the channel's inner planes held. The barriers use this stack's line-up, HSE06 edges for the channel, and dielectric-dependent PBE0 edges for the vibrating glass. The channel is two mirrored halves, whose backs are capped with hydrogen and face each other across a gap.", "check_against_measurements": {"summary": "Barriers for holes were compared with 18 photoemission values from three groups, mostly of simple oxides on GaN. A change of insulator within one group's values was 0.63 eV off, against 1.03 eV for predicting no change, but among the metal oxides alone it was hardly better than predicting no change. Barriers for electrons failed the same check (1.6 eV off, no better than no change), and oxynitrides, the interface's own dipole and the other properties are unchecked.", "properties": {"barrier for holes": {"bar": "missed, with an error in a change of 0.63 eV, where 0.5 was allowed and predicting no change gives 1.03", "least_change_taken_as_resolved": "0.65 eV"}}, "failed": {"barrier for electrons": "an error in a change of 1.63 eV, against a bar of 0.50 and 1.60 for predicting no change"}}, "known_limit": "Against 12 measured cases on GaN and SiC, ten of this method's conduction edges were within about 0.8 eV, as often high as low. MgO's was about 3 eV too low, and that of an oxide of Al and Ti 1.5 eV too high. So a change in the barrier for electrons between insulators was no better than predicting none.", "caveats": ["By our own rule, a cell is partly crystallised if its cations' strongest Bragg peak is over half a perfect crystal's. Glassy ones have 0.15 to 0.4 of it, and some lie between.", "The hybrid's gaps of these glasses can miss those of real films by about 2 eV either way. Silica's is 9.9 eV against a measured 8.9 (Afanas'ev and Stesmans, 2000), and MgO's barriers on GaN are 2.3 eV for holes and 0.1 for electrons, against a measured 1.2 and 2.8 (Supardan and colleagues, 2019)."], "quench_ps": 13.8, "partly_crystallised": false, "strongest_bragg_peak_of_the_cations": 0.271, "barriers_ev": {"electrons": 2.037, "holes": -0.803}, "r2scan_gap_at_one_k_point_ev": 0.912, "largest_force_left_ev_angstrom": 0.12, "structure_from_learned_potential": {"lattice_angstrom": [[9.567, 5.524, 0.0], [-9.567, 5.524, 0.0], [0.0, 0.0, 47.492]], "sites_fractional": [["Ga", 0.0082, 0.4973, 0.5918], ["Ga", 0.1549, 0.8261, 0.5892], ["Ga", 0.999, 0.0104, 0.5893], ["Ga", 0.1755, 0.3354, 0.5827], ["Ga", 0.3482, 0.6882, 0.5991], ["Ga", 0.3368, 0.1658, 0.5893], ["Ga", 0.5209, 0.5066, 0.5927], ["Ga", 0.6804, 0.839, 0.5903], ["Ga", 0.5001, 0.0023, 0.5815], ["Ga", 0.6641, 0.3487, 0.5984], ["Ga", 0.8141, 0.651, 0.59], ["Ga", 0.8291, 0.166, 0.5908], ["N", 0.1737, 0.6662, 0.5789], ["N", 0.3269, 0.9933, 0.5762], ["N", 0.173, 0.1676, 0.5749], ["N", 0.3442, 0.5099, 0.5826], ["N", 0.5088, 0.837, 0.5779], ["N", 0.5, 0.3317, 0.5773], ["N", 0.665, 0.6729, 0.5742], ["N", 0.8352, 0.0079, 0.5754], ["N", 0.6662, 0.1754, 0.5781], ["N", 0.8407, 0.4959, 0.5787], ["N", 0.9881, 0.8324, 0.5779], ["N", 0.0025, 0.3297, 0.5773], ["Ga", 0.1681, 0.6659, 0.5372], ["Ga", 0.3306, 0.9992, 0.5347], ["Ga", 0.1672, 0.1649, 0.5343], ["Ga", 0.3387, 0.505, 0.537], ["Ga", 0.5011, 0.8307, 0.5359], ["Ga", 0.5016, 0.3337, 0.5367], ["Ga", 0.667, 0.6676, 0.5348], ["Ga", 0.833, 0.0005, 0.5353], ["Ga", 0.6692, 0.1713, 0.5361], ["Ga", 0.8336, 0.4984, 0.5372], ["Ga", 0.997, 0.8326, 0.5364], ["Ga", 0.9982, 0.3329, 0.5354], ["N", 0.0, 0.5, 0.5226], ["N", 0.1667, 0.8333, 0.5226], ["N", 0.0, 0.0, 0.5226], ["N", 0.1667, 0.3333, 0.5226], ["N", 0.3333, 0.6667, 0.5226], ["N", 0.3333, 0.1667, 0.5226], ["N", 0.5, 0.5, 0.5226], ["N", 0.6667, 0.8333, 0.5226], ["N", 0.5, 0.0, 0.5226], ["N", 0.6667, 0.3333, 0.5226], ["N", 0.8333, 0.6667, 0.5226], ["N", 0.8333, 0.1667, 0.5226], ["Ga", 0.0, 0.5, 0.4814], ["Ga", 0.1667, 0.8333, 0.4814], ["Ga", 0.0, 0.0, 0.4814], ["Ga", 0.1667, 0.3333, 0.4814], ["Ga", 0.3333, 0.6667, 0.4814], ["Ga", 0.3333, 0.1667, 0.4814], ["Ga", 0.5, 0.5, 0.4814], ["Ga", 0.6667, 0.8333, 0.4814], ["Ga", 0.5, 0.0, 0.4814], ["Ga", 0.6667, 0.3333, 0.4814], ["Ga", 0.8333, 0.6667, 0.4814], ["Ga", 0.8333, 0.1667, 0.4814], ["N", 0.1667, 0.6667, 0.4679], ["N", 0.3333, 1.0, 0.4679], ["N", 0.1667, 0.1667, 0.4679], ["N", 0.3333, 0.5, 0.4679], ["N", 0.5, 0.8333, 0.4679], ["N", 0.5, 0.3333, 0.4679], ["N", 0.6667, 0.6667, 0.4679], ["N", 0.8333, 1.0, 0.4679], ["N", 0.6667, 0.1667, 0.4679], ["N", 0.8333, 0.5, 0.4679], ["N", 0.0, 0.8333, 0.4679], ["N", 1.0, 0.3333, 0.4679], ["Ga", 0.1667, 0.6667, 0.4267], ["Ga", 0.3333, 1.0, 0.4267], ["Ga", 0.1667, 0.1667, 0.4267], ["Ga", 0.3333, 0.5, 0.4267], ["Ga", 0.5, 0.8333, 0.4267], ["Ga", 0.5, 0.3333, 0.4267], ["Ga", 0.6667, 0.6667, 0.4267], ["Ga", 0.8333, 1.0, 0.4267], ["Ga", 0.6667, 0.1667, 0.4267], ["Ga", 0.8333, 0.5, 0.4267], ["Ga", 0.0, 0.8333, 0.4267], ["Ga", 1.0, 0.3333, 0.4267], ["N", 0.0, 0.5, 0.4132], ["N", 0.1667, 0.8333, 0.4132], ["N", 0.0, 0.0, 0.4132], ["N", 0.1667, 0.3333, 0.4132], ["N", 0.3333, 0.6667, 0.4132], ["N", 0.3333, 0.1667, 0.4132], ["N", 0.5, 0.5, 0.4132], ["N", 0.6667, 0.8333, 0.4132], ["N", 0.5, 0.0, 0.4132], ["N", 0.6667, 0.3333, 0.4132], ["N", 0.8333, 0.6667, 0.4132], ["N", 0.8333, 0.1667, 0.4132], ["Ga", 0.0, 0.5, 0.372], ["Ga", 0.1667, 0.8333, 0.372], ["Ga", 0.0, 0.0, 0.372], ["Ga", 0.1667, 0.3333, 0.372], ["Ga", 0.3333, 0.6667, 0.372], ["Ga", 0.3333, 0.1667, 0.372], ["Ga", 0.5, 0.5, 0.372], ["Ga", 0.6667, 0.8333, 0.372], ["Ga", 0.5, 0.0, 0.372], ["Ga", 0.6667, 0.3333, 0.372], ["Ga", 0.8333, 0.6667, 0.372], ["Ga", 0.8333, 0.1667, 0.372], ["N", 0.1667, 0.6667, 0.3586], ["N", 0.3333, 1.0, 0.3586], ["N", 0.1667, 0.1667, 0.3586], ["N", 0.3333, 0.5, 0.3586], ["N", 0.5, 0.8333, 0.3586], ["N", 0.5, 0.3333, 0.3586], ["N", 0.6667, 0.6667, 0.3586], ["N", 0.8333, 1.0, 0.3586], ["N", 0.6667, 0.1667, 0.3586], ["N", 0.8333, 0.5, 0.3586], ["N", 0.0, 0.8333, 0.3586], ["N", 1.0, 0.3333, 0.3586], ["H", 0.3333, 1.0, 0.3371], ["H", 0.1667, 0.1667, 0.3371], ["H", 0.3333, 0.5, 0.3371], ["H", 0.5, 0.8333, 0.3371], ["H", 0.6667, 0.6667, 0.3371], ["H", 0.6667, 0.1667, 0.3371], ["H", 0.8333, 0.5, 0.3371], ["H", 0.0, 0.8333, 0.3371], ["H", 1.0, 0.3333, 0.3371], ["Ga", 0.996, 0.5024, 0.0022], ["Ga", 0.1702, 0.8321, 0.0044], ["Ga", 0.9977, 0.9995, 0.0008], ["Ga", 0.1665, 0.335, 0.0082], ["Ga", 0.3329, 0.6658, 0.0002], ["Ga", 0.3362, 0.1675, 0.0072], ["Ga", 0.4985, 0.4949, 0.9962], ["Ga", 0.6676, 0.8333, 0.9953], ["Ga", 0.5018, 0.995, 0.9969], ["Ga", 0.6667, 0.3309, 0.9962], ["Ga", 0.8293, 0.6632, 0.9992], ["Ga", 0.8325, 0.1642, 0.9989], ["N", 0.1669, 0.6628, 0.0154], ["N", 0.3397, 0.0024, 0.014], ["N", 0.1678, 0.1671, 0.0144], ["N", 0.3356, 0.4998, 0.0137], ["N", 0.5007, 0.8311, 0.0122], ["N", 0.5035, 0.3334, 0.0131], ["N", 0.6625, 0.665, 0.0119], ["N", 0.831, 0.9984, 0.0132], ["N", 0.6648, 0.1636, 0.0116], ["N", 0.8265, 0.4966, 0.0137], ["N", 0.9993, 0.8317, 0.0136], ["N", 0.9982, 0.3335, 0.0139], ["Ga", 0.1671, 0.6653, 0.0558], ["Ga", 0.3356, 0.9993, 0.0558], ["Ga", 0.1655, 0.1649, 0.0567], ["Ga", 0.3367, 0.5026, 0.0553], ["Ga", 0.5015, 0.8339, 0.0537], ["Ga", 0.5037, 0.3364, 0.0548], ["Ga", 0.6662, 0.6675, 0.0533], ["Ga", 0.8313, 0.9989, 0.0541], ["Ga", 0.6658, 0.1664, 0.0534], ["Ga", 0.8312, 0.4996, 0.0546], ["Ga", 0.9984, 0.8321, 0.0548], ["Ga", 0.9973, 0.3329, 0.0558], ["N", 0.0, 0.5, 0.0682], ["N", 0.1667, 0.8333, 0.0682], ["N", 0.0, 0.0, 0.0682], ["N", 0.1667, 0.3333, 0.0682], ["N", 0.3333, 0.6667, 0.0682], ["N", 0.3333, 0.1667, 0.0682], ["N", 0.5, 0.5, 0.0682], ["N", 0.6667, 0.8333, 0.0682], ["N", 0.5, 0.0, 0.0682], ["N", 0.6667, 0.3333, 0.0682], ["N", 0.8333, 0.6667, 0.0682], ["N", 0.8333, 0.1667, 0.0682], ["Ga", 0.0, 0.5, 0.1094], ["Ga", 0.1667, 0.8333, 0.1094], ["Ga", 0.0, 0.0, 0.1094], ["Ga", 0.1667, 0.3333, 0.1094], ["Ga", 0.3333, 0.6667, 0.1094], ["Ga", 0.3333, 0.1667, 0.1094], ["Ga", 0.5, 0.5, 0.1094], ["Ga", 0.6667, 0.8333, 0.1094], ["Ga", 0.5, 0.0, 0.1094], ["Ga", 0.6667, 0.3333, 0.1094], ["Ga", 0.8333, 0.6667, 0.1094], ["Ga", 0.8333, 0.1667, 0.1094], ["N", 0.1667, 0.6667, 0.1229], ["N", 0.3333, 1.0, 0.1229], ["N", 0.1667, 0.1667, 0.1229], ["N", 0.3333, 0.5, 0.1229], ["N", 0.5, 0.8333, 0.1229], ["N", 0.5, 0.3333, 0.1229], ["N", 0.6667, 0.6667, 0.1229], ["N", 0.8333, 1.0, 0.1229], ["N", 0.6667, 0.1667, 0.1229], ["N", 0.8333, 0.5, 0.1229], ["N", 0.0, 0.8333, 0.1229], ["N", 1.0, 0.3333, 0.1229], ["Ga", 0.1667, 0.6667, 0.1641], ["Ga", 0.3333, 1.0, 0.1641], ["Ga", 0.1667, 0.1667, 0.1641], ["Ga", 0.3333, 0.5, 0.1641], ["Ga", 0.5, 0.8333, 0.1641], ["Ga", 0.5, 0.3333, 0.1641], ["Ga", 0.6667, 0.6667, 0.1641], ["Ga", 0.8333, 1.0, 0.1641], ["Ga", 0.6667, 0.1667, 0.1641], ["Ga", 0.8333, 0.5, 0.1641], ["Ga", 0.0, 0.8333, 0.1641], ["Ga", 1.0, 0.3333, 0.1641], ["N", 0.0, 0.5, 0.1775], ["N", 0.1667, 0.8333, 0.1775], ["N", 0.0, 0.0, 0.1775], ["N", 0.1667, 0.3333, 0.1775], ["N", 0.3333, 0.6667, 0.1775], ["N", 0.3333, 0.1667, 0.1775], ["N", 0.5, 0.5, 0.1775], ["N", 0.6667, 0.8333, 0.1775], ["N", 0.5, 0.0, 0.1775], ["N", 0.6667, 0.3333, 0.1775], ["N", 0.8333, 0.6667, 0.1775], ["N", 0.8333, 0.1667, 0.1775], ["Ga", 0.0, 0.5, 0.2187], ["Ga", 0.1667, 0.8333, 0.2187], ["Ga", 0.0, 0.0, 0.2187], ["Ga", 0.1667, 0.3333, 0.2187], ["Ga", 0.3333, 0.6667, 0.2187], ["Ga", 0.3333, 0.1667, 0.2187], ["Ga", 0.5, 0.5, 0.2187], ["Ga", 0.6667, 0.8333, 0.2187], ["Ga", 0.5, 0.0, 0.2187], ["Ga", 0.6667, 0.3333, 0.2187], ["Ga", 0.8333, 0.6667, 0.2187], ["Ga", 0.8333, 0.1667, 0.2187], ["N", 0.1667, 0.6667, 0.2322], ["N", 0.3333, 1.0, 0.2322], ["N", 0.1667, 0.1667, 0.2322], ["N", 0.3333, 0.5, 0.2322], ["N", 0.5, 0.8333, 0.2322], ["N", 0.5, 0.3333, 0.2322], ["N", 0.6667, 0.6667, 0.2322], ["N", 0.8333, 1.0, 0.2322], ["N", 0.6667, 0.1667, 0.2322], ["N", 0.8333, 0.5, 0.2322], ["N", 0.0, 0.8333, 0.2322], ["N", 1.0, 0.3333, 0.2322], ["H", 0.3333, 1.0, 0.2537], ["H", 0.1667, 0.1667, 0.2537], ["H", 0.3333, 0.5, 0.2537], ["H", 0.5, 0.8333, 0.2537], ["H", 0.6667, 0.6667, 0.2537], ["H", 0.6667, 0.1667, 0.2537], ["H", 0.8333, 0.5, 0.2537], ["H", 0.0, 0.8333, 0.2537], ["H", 1.0, 0.3333, 0.2537], ["O", 0.0818, 0.0642, 0.8453], ["O", 0.2417, 0.3375, 0.8931], ["O", 0.8331, 0.3013, 0.7047], ["Y", 0.6863, 0.3424, 0.7278], ["Ti", 0.9587, 0.1055, 0.8256], ["Y", 0.25, 0.7497, 0.876], ["N", 0.1717, 0.8496, 0.6865], ["N", 0.9961, 0.4066, 0.7746], ["Y", 0.4246, 0.6351, 0.6819], ["O", 0.9779, 0.1705, 0.6756], ["N", 0.9052, 0.5919, 0.6757], ["N", 0.6131, 0.7128, 0.7728], ["Ti", 0.3186, 0.0191, 0.7005], ["Ti", 0.0965, 0.3774, 0.8867], ["N", 0.782, 0.9652, 0.8186], ["O", 0.172, 0.5125, 0.6826], ["O", 0.3562, 0.4268, 0.6561], ["Y", 0.9996, 0.0377, 0.7114], ["Y", 0.1731, 0.0759, 0.8877], ["N", 0.4765, 0.4643, 0.9577], ["O", 0.4828, 0.6852, 0.9135], ["O", 0.2547, 0.3686, 0.8271], ["O", 0.3994, 0.209, 0.8794], ["N", 0.121, 0.6917, 0.8131], ["Y", 0.1392, 0.348, 0.6538], ["O", 0.8175, 0.9871, 0.735], ["O", 0.9835, 0.5221, 0.9638], ["Ti", 0.1466, 0.6285, 0.9436], ["Ti", 0.8522, 0.021, 0.6513], ["Y", 0.9512, 0.5947, 0.7769], ["O", 0.0315, 0.0939, 0.6253], ["O", 0.696, 0.9759, 0.6734], ["O", 0.2692, 0.1453, 0.6833], ["Y", 0.8579, 0.3392, 0.9333], ["N", 0.1211, 0.4873, 0.919], ["O", 0.0189, 0.0176, 0.9631], ["Y", 0.3275, 0.4879, 0.9307], ["Y", 0.1566, 0.6807, 0.6553], ["Y", 0.8393, 0.37, 0.661], ["N", 0.6672, 0.5237, 0.6199], ["O", 0.6698, 0.3239, 0.9578], ["O", 0.9382, 0.2608, 0.8337], ["Y", 0.2641, 0.2137, 0.8031], ["Y", 0.3429, 0.3085, 0.7264], ["Ti", 0.554, 0.8635, 0.9283], ["N", 0.2885, 0.0001, 0.8064], ["O", 0.8595, 0.1869, 0.961], ["O", 0.2819, 0.0653, 0.7352], ["O", 0.69, 0.966, 0.9032], ["O", 0.798, 0.1376, 0.6293], ["N", 0.379, 0.7588, 0.6372], ["O", 0.2994, 0.0743, 0.9297], ["O", 0.0257, 0.4643, 0.6308], ["Y", 0.0242, 0.8433, 0.9431], ["Y", 0.4733, 0.3134, 0.6583], ["O", 0.2055, 0.9158, 0.865], ["O", 0.4244, 0.9095, 0.9046], ["Y", 0.1359, 0.4739, 0.8159], ["O", 0.1945, 0.8285, 0.9667], ["O", 0.9148, 0.7665, 0.793], ["O", 0.4094, 0.5307, 0.7251], ["O", 0.6402, 0.2659, 0.6363], ["Y", 0.1406, 0.994, 0.649], ["Y", 0.431, 0.0928, 0.8451], ["O", 0.3878, 0.8682, 0.7687], ["Y", 0.6518, 0.638, 0.9342], ["Y", 0.7866, 0.2513, 0.7982], ["Y", 0.6501, 0.0171, 0.7177], ["Y", 0.5509, 0.0089, 0.6494], ["O", 0.8331, 0.6773, 0.9602], ["O", 0.3063, 0.6405, 0.9615], ["O", 0.1418, 0.5256, 0.8614], ["O", 0.1256, 0.2513, 0.7274], ["Y", 0.0379, 0.3952, 0.7289], ["Y", 0.0739, 0.8669, 0.8257], ["Y", 0.4199, 0.0765, 0.7683], ["O", 0.0392, 0.6096, 0.7316], ["O", 0.6894, 0.2622, 0.9009], ["O", 0.3354, 0.1475, 0.6274], ["Y", 0.4362, 0.4137, 0.8607], ["O", 0.771, 0.4342, 0.801], ["N", 0.9341, 0.2263, 0.8989], ["O", 0.5409, 0.3655, 0.7023], ["O", 0.6395, 0.1507, 0.8336], ["O", 0.5812, 0.5931, 0.8338], ["O", 0.7337, 0.5265, 0.7505], ["O", 0.5653, 0.4809, 0.9012], ["O", 0.4276, 0.3047, 0.7683], ["Y", 0.8377, 0.8978, 0.7772], ["O", 0.4934, 0.8025, 0.7151], ["O", 0.0344, 0.1018, 0.791], ["N", 0.1562, 0.7631, 0.9178], ["O", 0.6432, 0.164, 0.7559], ["O", 0.9309, 0.9153, 0.6691], ["Ti", 0.0031, 0.7121, 0.7065], ["O", 0.9736, 0.9332, 0.9083], ["Y", 0.6702, 0.6566, 0.7288], ["Y", 0.4152, 0.6878, 0.7557], ["Ti", 0.3253, 0.9271, 0.9341], ["Y", 0.7809, 0.6916, 0.6548], ["O", 0.4136, 0.8535, 0.8396], ["Y", 0.5221, 0.2852, 0.9209], ["Y", 0.5636, 0.7647, 0.8209], ["O", 0.3455, 0.6539, 0.8005], ["O", 0.111, 0.8102, 0.6267], ["O", 0.6281, 0.655, 0.6835], ["O", 0.4834, 0.9639, 0.9576], ["O", 0.9137, 0.7984, 0.7236], ["O", 0.7526, 0.8518, 0.6264], ["Ti", 0.3051, 0.8107, 0.806], ["Y", 0.8789, 0.0418, 0.9313], ["N", 0.6739, 0.8498, 0.9552], ["Y", 0.6098, 0.4867, 0.7963], ["Y", 0.7424, 0.142, 0.8726], ["N", 0.5011, 0.0747, 0.6894], ["O", 0.4669, 0.2988, 0.8255]]}, "structure_after_r2scan": {"lattice_angstrom": [[9.567, 5.524, 0.0], [-9.567, 5.524, 0.0], [0.0, 0.0, 47.492]], "sites_fractional": [["Ga", 0.0062, 0.4982, 0.592], ["Ga", 0.153, 0.828, 0.59], ["Ga", 0.9969, 0.0118, 0.5898], ["Ga", 0.1735, 0.3345, 0.5837], ["Ga", 0.3463, 0.692, 0.5994], ["Ga", 0.3359, 0.1663, 0.5901], ["Ga", 0.519, 0.5081, 0.5932], ["Ga", 0.679, 0.8399, 0.5906], ["Ga", 0.4985, 0.0015, 0.5828], ["Ga", 0.6617, 0.351, 0.5992], ["Ga", 0.8127, 0.6522, 0.5906], ["Ga", 0.8268, 0.1665, 0.5911], ["N", 0.1712, 0.668, 0.579], ["N", 0.3261, 0.9941, 0.5766], ["N", 0.1723, 0.1677, 0.5752], ["N", 0.3418, 0.5101, 0.5824], ["N", 0.5078, 0.8373, 0.5777], ["N", 0.4985, 0.3327, 0.5776], ["N", 0.664, 0.6737, 0.5743], ["N", 0.8339, 0.0091, 0.5755], ["N", 0.6638, 0.1752, 0.5783], ["N", 0.8386, 0.4966, 0.5788], ["N", 0.9865, 0.8337, 0.5779], ["N", 0.0013, 0.3306, 0.5775], ["Ga", 0.1679, 0.6664, 0.5375], ["Ga", 0.3307, 0.9993, 0.5352], ["Ga", 0.1674, 0.1653, 0.5347], ["Ga", 0.3385, 0.5051, 0.5376], ["Ga", 0.5011, 0.8311, 0.5362], ["Ga", 0.5015, 0.3338, 0.5371], ["Ga", 0.6668, 0.6677, 0.535], ["Ga", 0.833, 0.0007, 0.5356], ["Ga", 0.6684, 0.1709, 0.5366], ["Ga", 0.8333, 0.4985, 0.5374], ["Ga", 0.9965, 0.8327, 0.5367], ["Ga", 0.9983, 0.3329, 0.5358], ["N", 0.0, 0.5, 0.5226], ["N", 0.1667, 0.8333, 0.5226], ["N", 0.0, 0.0, 0.5226], ["N", 0.1667, 0.3333, 0.5226], ["N", 0.3333, 0.6667, 0.5226], ["N", 0.3333, 0.1667, 0.5226], ["N", 0.5, 0.5, 0.5226], ["N", 0.6667, 0.8333, 0.5226], ["N", 0.5, 0.0, 0.5226], ["N", 0.6667, 0.3333, 0.5226], ["N", 0.8333, 0.6667, 0.5226], ["N", 0.8333, 0.1667, 0.5226], ["Ga", 0.0, 0.5, 0.4814], ["Ga", 0.1667, 0.8333, 0.4814], ["Ga", 0.0, 0.0, 0.4814], ["Ga", 0.1667, 0.3333, 0.4814], ["Ga", 0.3333, 0.6667, 0.4814], ["Ga", 0.3333, 0.1667, 0.4814], ["Ga", 0.5, 0.5, 0.4814], ["Ga", 0.6667, 0.8333, 0.4814], ["Ga", 0.5, 0.0, 0.4814], ["Ga", 0.6667, 0.3333, 0.4814], ["Ga", 0.8333, 0.6667, 0.4814], ["Ga", 0.8333, 0.1667, 0.4814], ["N", 0.1667, 0.6667, 0.4679], ["N", 0.3333, 1.0, 0.4679], ["N", 0.1667, 0.1667, 0.4679], ["N", 0.3333, 0.5, 0.4679], ["N", 0.5, 0.8333, 0.4679], ["N", 0.5, 0.3333, 0.4679], ["N", 0.6667, 0.6667, 0.4679], ["N", 0.8333, 1.0, 0.4679], ["N", 0.6667, 0.1667, 0.4679], ["N", 0.8333, 0.5, 0.4679], ["N", 0.0, 0.8333, 0.4679], ["N", 1.0, 0.3333, 0.4679], ["Ga", 0.1667, 0.6667, 0.4267], ["Ga", 0.3333, 1.0, 0.4267], ["Ga", 0.1667, 0.1667, 0.4267], ["Ga", 0.3333, 0.5, 0.4267], ["Ga", 0.5, 0.8333, 0.4267], ["Ga", 0.5, 0.3333, 0.4267], ["Ga", 0.6667, 0.6667, 0.4267], ["Ga", 0.8333, 1.0, 0.4267], ["Ga", 0.6667, 0.1667, 0.4267], ["Ga", 0.8333, 0.5, 0.4267], ["Ga", 0.0, 0.8333, 0.4267], ["Ga", 1.0, 0.3333, 0.4267], ["N", 0.0, 0.5, 0.4132], ["N", 0.1667, 0.8333, 0.4132], ["N", 0.0, 0.0, 0.4132], ["N", 0.1667, 0.3333, 0.4132], ["N", 0.3333, 0.6667, 0.4132], ["N", 0.3333, 0.1667, 0.4132], ["N", 0.5, 0.5, 0.4132], ["N", 0.6667, 0.8333, 0.4132], ["N", 0.5, 0.0, 0.4132], ["N", 0.6667, 0.3333, 0.4132], ["N", 0.8333, 0.6667, 0.4132], ["N", 0.8333, 0.1667, 0.4132], ["Ga", 0.0, 0.5, 0.372], ["Ga", 0.1667, 0.8333, 0.372], ["Ga", 0.0, 0.0, 0.372], ["Ga", 0.1667, 0.3333, 0.372], ["Ga", 0.3333, 0.6667, 0.372], ["Ga", 0.3333, 0.1667, 0.372], ["Ga", 0.5, 0.5, 0.372], ["Ga", 0.6667, 0.8333, 0.372], ["Ga", 0.5, 0.0, 0.372], ["Ga", 0.6667, 0.3333, 0.372], ["Ga", 0.8333, 0.6667, 0.372], ["Ga", 0.8333, 0.1667, 0.372], ["N", 0.1667, 0.6667, 0.3586], ["N", 0.3333, 1.0, 0.3586], ["N", 0.1667, 0.1667, 0.3586], ["N", 0.3333, 0.5, 0.3586], ["N", 0.5, 0.8333, 0.3586], ["N", 0.5, 0.3333, 0.3586], ["N", 0.6667, 0.6667, 0.3586], ["N", 0.8333, 1.0, 0.3586], ["N", 0.6667, 0.1667, 0.3586], ["N", 0.8333, 0.5, 0.3586], ["N", 0.0, 0.8333, 0.3586], ["N", 1.0, 0.3333, 0.3586], ["H", 0.3333, 1.0, 0.3371], ["H", 0.1667, 0.1667, 0.3371], ["H", 0.3333, 0.5, 0.3371], ["H", 0.5, 0.8333, 0.3371], ["H", 0.6667, 0.6667, 0.3371], ["H", 0.6667, 0.1667, 0.3371], ["H", 0.8333, 0.5, 0.3371], ["H", 0.0, 0.8333, 0.3371], ["H", 1.0, 0.3333, 0.3371], ["Ga", 0.9951, 0.5013, 0.0017], ["Ga", 0.1698, 0.8309, 0.0038], ["Ga", 0.9973, 0.9982, 0.0003], ["Ga", 0.167, 0.3352, 0.0072], ["Ga", 0.3323, 0.664, 0.9998], ["Ga", 0.3363, 0.1682, 0.0061], ["Ga", 0.4988, 0.4959, 0.9971], ["Ga", 0.6672, 0.8326, 0.9951], ["Ga", 0.5007, 0.9935, 0.9964], ["Ga", 0.6657, 0.3294, 0.9959], ["Ga", 0.8289, 0.6625, 0.999], ["Ga", 0.8326, 0.1631, 0.9987], ["N", 0.1663, 0.6617, 0.0152], ["N", 0.3392, 0.0023, 0.0136], ["N", 0.1673, 0.1667, 0.0142], ["N", 0.335, 0.4998, 0.0142], ["N", 0.4997, 0.8302, 0.0122], ["N", 0.5037, 0.3325, 0.0134], ["N", 0.6641, 0.6662, 0.0123], ["N", 0.8315, 0.9978, 0.0132], ["N", 0.6643, 0.162, 0.0116], ["N", 0.8262, 0.4957, 0.0135], ["N", 0.9994, 0.831, 0.0136], ["N", 0.9982, 0.333, 0.0138], ["Ga", 0.167, 0.6652, 0.0554], ["Ga", 0.3357, 0.9996, 0.0552], ["Ga", 0.1656, 0.1651, 0.0561], ["Ga", 0.3362, 0.5025, 0.0552], ["Ga", 0.5013, 0.8336, 0.0533], ["Ga", 0.5034, 0.3359, 0.0545], ["Ga", 0.6666, 0.6679, 0.0532], ["Ga", 0.8313, 0.9988, 0.0538], ["Ga", 0.6655, 0.1661, 0.053], ["Ga", 0.831, 0.4995, 0.0542], ["Ga", 0.9984, 0.832, 0.0545], ["Ga", 0.9974, 0.333, 0.0553], ["N", 0.0, 0.5, 0.0682], ["N", 0.1667, 0.8333, 0.0682], ["N", 0.0, 0.0, 0.0682], ["N", 0.1667, 0.3333, 0.0682], ["N", 0.3333, 0.6667, 0.0682], ["N", 0.3333, 0.1667, 0.0682], ["N", 0.5, 0.5, 0.0682], ["N", 0.6667, 0.8333, 0.0682], ["N", 0.5, 0.0, 0.0682], ["N", 0.6667, 0.3333, 0.0682], ["N", 0.8333, 0.6667, 0.0682], ["N", 0.8333, 0.1667, 0.0682], ["Ga", 0.0, 0.5, 0.1094], ["Ga", 0.1667, 0.8333, 0.1094], ["Ga", 0.0, 0.0, 0.1094], ["Ga", 0.1667, 0.3333, 0.1094], ["Ga", 0.3333, 0.6667, 0.1094], ["Ga", 0.3333, 0.1667, 0.1094], ["Ga", 0.5, 0.5, 0.1094], ["Ga", 0.6667, 0.8333, 0.1094], ["Ga", 0.5, 0.0, 0.1094], ["Ga", 0.6667, 0.3333, 0.1094], ["Ga", 0.8333, 0.6667, 0.1094], ["Ga", 0.8333, 0.1667, 0.1094], ["N", 0.1667, 0.6667, 0.1229], ["N", 0.3333, 1.0, 0.1229], ["N", 0.1667, 0.1667, 0.1229], ["N", 0.3333, 0.5, 0.1229], ["N", 0.5, 0.8333, 0.1229], ["N", 0.5, 0.3333, 0.1229], ["N", 0.6667, 0.6667, 0.1229], ["N", 0.8333, 1.0, 0.1229], ["N", 0.6667, 0.1667, 0.1229], ["N", 0.8333, 0.5, 0.1229], ["N", 0.0, 0.8333, 0.1229], ["N", 1.0, 0.3333, 0.1229], ["Ga", 0.1667, 0.6667, 0.1641], ["Ga", 0.3333, 1.0, 0.1641], ["Ga", 0.1667, 0.1667, 0.1641], ["Ga", 0.3333, 0.5, 0.1641], ["Ga", 0.5, 0.8333, 0.1641], ["Ga", 0.5, 0.3333, 0.1641], ["Ga", 0.6667, 0.6667, 0.1641], ["Ga", 0.8333, 1.0, 0.1641], ["Ga", 0.6667, 0.1667, 0.1641], ["Ga", 0.8333, 0.5, 0.1641], ["Ga", 0.0, 0.8333, 0.1641], ["Ga", 1.0, 0.3333, 0.1641], ["N", 0.0, 0.5, 0.1775], ["N", 0.1667, 0.8333, 0.1775], ["N", 0.0, 0.0, 0.1775], ["N", 0.1667, 0.3333, 0.1775], ["N", 0.3333, 0.6667, 0.1775], ["N", 0.3333, 0.1667, 0.1775], ["N", 0.5, 0.5, 0.1775], ["N", 0.6667, 0.8333, 0.1775], ["N", 0.5, 0.0, 0.1775], ["N", 0.6667, 0.3333, 0.1775], ["N", 0.8333, 0.6667, 0.1775], ["N", 0.8333, 0.1667, 0.1775], ["Ga", 0.0, 0.5, 0.2187], ["Ga", 0.1667, 0.8333, 0.2187], ["Ga", 0.0, 0.0, 0.2187], ["Ga", 0.1667, 0.3333, 0.2187], ["Ga", 0.3333, 0.6667, 0.2187], ["Ga", 0.3333, 0.1667, 0.2187], ["Ga", 0.5, 0.5, 0.2187], ["Ga", 0.6667, 0.8333, 0.2187], ["Ga", 0.5, 0.0, 0.2187], ["Ga", 0.6667, 0.3333, 0.2187], ["Ga", 0.8333, 0.6667, 0.2187], ["Ga", 0.8333, 0.1667, 0.2187], ["N", 0.1667, 0.6667, 0.2322], ["N", 0.3333, 1.0, 0.2322], ["N", 0.1667, 0.1667, 0.2322], ["N", 0.3333, 0.5, 0.2322], ["N", 0.5, 0.8333, 0.2322], ["N", 0.5, 0.3333, 0.2322], ["N", 0.6667, 0.6667, 0.2322], ["N", 0.8333, 1.0, 0.2322], ["N", 0.6667, 0.1667, 0.2322], ["N", 0.8333, 0.5, 0.2322], ["N", 0.0, 0.8333, 0.2322], ["N", 1.0, 0.3333, 0.2322], ["H", 0.3333, 1.0, 0.2537], ["H", 0.1667, 0.1667, 0.2537], ["H", 0.3333, 0.5, 0.2537], ["H", 0.5, 0.8333, 0.2537], ["H", 0.6667, 0.6667, 0.2537], ["H", 0.6667, 0.1667, 0.2537], ["H", 0.8333, 0.5, 0.2537], ["H", 0.0, 0.8333, 0.2537], ["H", 1.0, 0.3333, 0.2537], ["O", 0.0756, 0.0548, 0.8442], ["O", 0.2327, 0.3189, 0.8929], ["O", 0.8271, 0.3034, 0.7046], ["Y", 0.6681, 0.3224, 0.7274], ["Ti", 0.9467, 0.0879, 0.8241], ["Y", 0.2385, 0.7371, 0.8751], ["N", 0.1646, 0.8523, 0.6868], ["N", 0.9851, 0.396, 0.7743], ["Y", 0.4167, 0.6359, 0.6815], ["O", 0.9714, 0.1713, 0.6757], ["N", 0.9003, 0.5946, 0.6758], ["N", 0.6014, 0.6955, 0.7717], ["Ti", 0.3103, 0.021, 0.7009], ["Ti", 0.0925, 0.365, 0.8869], ["N", 0.773, 0.9424, 0.8179], ["O", 0.1671, 0.5154, 0.6818], ["O", 0.3485, 0.4272, 0.654], ["Y", 0.9859, 0.0354, 0.712], ["Y", 0.1656, 0.067, 0.8865], ["N", 0.4753, 0.4652, 0.9592], ["O", 0.4833, 0.6807, 0.9138], ["O", 0.2448, 0.3562, 0.8274], ["O", 0.394, 0.1959, 0.879], ["N", 0.1123, 0.6795, 0.814], ["Y", 0.1314, 0.3493, 0.6538], ["O", 0.8108, 0.9926, 0.7359], ["O", 0.9787, 0.5132, 0.9634], ["Ti", 0.1439, 0.6154, 0.9433], ["Ti", 0.845, 0.0239, 0.6518], ["Y", 0.9389, 0.5817, 0.7769], ["O", 0.0293, 0.0987, 0.6253], ["O", 0.6898, 0.9799, 0.6739], ["O", 0.2665, 0.151, 0.6839], ["Y", 0.8525, 0.33, 0.933], ["N", 0.121, 0.4731, 0.9197], ["O", 0.0183, 0.0131, 0.9628], ["Y", 0.3312, 0.477, 0.9291], ["Y", 0.1513, 0.6848, 0.6557], ["Y", 0.8373, 0.3759, 0.6617], ["N", 0.6652, 0.5253, 0.6203], ["O", 0.664, 0.3154, 0.9577], ["O", 0.9246, 0.2421, 0.8328], ["Y", 0.2514, 0.2007, 0.8029], ["Y", 0.3299, 0.3016, 0.7266], ["Ti", 0.5514, 0.8581, 0.9278], ["N", 0.277, 0.9842, 0.8065], ["O", 0.8603, 0.1823, 0.9611], ["O", 0.2687, 0.0582, 0.7357], ["O", 0.6869, 0.9625, 0.9031], ["O", 0.7942, 0.1408, 0.6295], ["N", 0.3758, 0.7693, 0.6367], ["O", 0.2904, 0.0619, 0.9292], ["O", 0.0221, 0.4685, 0.6309], ["Y", 0.0223, 0.8372, 0.942], ["Y", 0.4703, 0.3223, 0.659], ["O", 0.1956, 0.9047, 0.865], ["O", 0.4183, 0.8979, 0.9042], ["Y", 0.1251, 0.4619, 0.8159], ["O", 0.1905, 0.8222, 0.9665], ["O", 0.9058, 0.7529, 0.7927], ["O", 0.3973, 0.5234, 0.7237], ["O", 0.6359, 0.2683, 0.6371], ["Y", 0.1364, 0.0, 0.6496], ["Y", 0.4216, 0.0773, 0.8449], ["O", 0.3831, 0.8596, 0.7687], ["Y", 0.6482, 0.6325, 0.9343], ["Y", 0.776, 0.2396, 0.7978], ["Y", 0.6365, 0.006, 0.7193], ["Y", 0.5478, 0.0208, 0.6509], ["O", 0.8307, 0.6746, 0.9603], ["O", 0.3034, 0.6312, 0.9615], ["O", 0.1349, 0.5123, 0.8616], ["O", 0.1159, 0.2488, 0.727], ["Y", 0.0291, 0.3926, 0.7293], ["Y", 0.0624, 0.8529, 0.8255], ["Y", 0.407, 0.0634, 0.7686], ["O", 0.0333, 0.61, 0.7316], ["O", 0.6842, 0.2543, 0.9006], ["O", 0.335, 0.1486, 0.6283], ["Y", 0.4243, 0.3981, 0.8597], ["O", 0.7627, 0.4231, 0.8025], ["N", 0.9273, 0.219, 0.8989], ["O", 0.5372, 0.3784, 0.7033], ["O", 0.6288, 0.1346, 0.8332], ["O", 0.5671, 0.5771, 0.8335], ["O", 0.7251, 0.5065, 0.751], ["O", 0.5388, 0.4655, 0.9026], ["O", 0.4165, 0.2956, 0.768], ["Y", 0.8274, 0.8792, 0.7754], ["O", 0.4766, 0.7958, 0.7143], ["O", 0.0232, 0.0854, 0.7897], ["N", 0.1511, 0.7505, 0.9177], ["O", 0.6312, 0.1524, 0.7565], ["O", 0.9254, 0.9191, 0.6694], ["Ti", 0.9943, 0.7117, 0.7072], ["O", 0.9673, 0.925, 0.9079], ["Y", 0.6479, 0.6214, 0.7277], ["Y", 0.4053, 0.6781, 0.755], ["Ti", 0.3198, 0.9166, 0.9335], ["Y", 0.778, 0.6967, 0.6553], ["O", 0.4024, 0.8383, 0.8393], ["Y", 0.5147, 0.2712, 0.9196], ["Y", 0.5523, 0.7489, 0.8195], ["O", 0.3328, 0.639, 0.7994], ["O", 0.1052, 0.8151, 0.6271], ["O", 0.6186, 0.6519, 0.6825], ["O", 0.4791, 0.9582, 0.9576], ["O", 0.8956, 0.7894, 0.7237], ["O", 0.7497, 0.8543, 0.6265], ["Ti", 0.2946, 0.7967, 0.8058], ["Y", 0.8755, 0.0349, 0.9307], ["N", 0.6713, 0.8453, 0.9553], ["Y", 0.5997, 0.4714, 0.7963], ["Y", 0.739, 0.1356, 0.8716], ["N", 0.4974, 0.082, 0.6915], ["O", 0.4547, 0.2823, 0.8249]]}, "definitions": "The barrier for holes is the channel's valence edge less the insulator's, and that for electrons is the insulator's conduction edge less the channel's. By our own rule, the glass's valence edge passes over one filled level for every 20 anions, which in oxides usually puts it 0.2 to 0.7 eV under the highest, and with nitrogen can put it further. Its conduction edge passes over up to as many empty levels that are spread over fewer than ten atoms.", "run_times": ["r²SCAN and HSE06 on the channel's crystal (4 atoms): 11 s on 16 vCPUs (Intel Xeon).", "melt, quench and vibrations of the glass with PET-MAD, 6 runs (98 atoms): 692 to 1,966 s each on 4 vCPUs (AMD EPYC, Intel Xeon).", "r²SCAN relaxation of the glass in the DFT code, 6 runs (98 atoms): 188 to 644 s each on 16 vCPUs (Intel Xeon).", "levels of the glass in the DFT code, once with HSE06 and twice with dielectric-dependent PBE0, 6 runs (98 atoms): 347 to 699 s each on 16 vCPUs (Intel Xeon).", "melt and quench of the insulator on the channel with PET-MAD, 10 runs (284 atoms): 998 to 2,232 s each on 16 vCPUs (AMD EPYC).", "r²SCAN relaxation of the stack in the DFT code, 10 runs (374 atoms): 447 to 1,255 s each on 16 vCPUs (Intel Xeon)."]}